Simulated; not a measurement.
{"formula": "Zn2In2S5", "space_group": "R3m", "property": "surface energy and band edges", "of": {"face": "(0 1 -1 2)", "terminations": ["half a plane of S, with In at 0.36 Å beneath it as cut", "half a plane of S, with S at 0.85 Å and Zn at 1.21 Å beneath it as cut"]}, "method": {"name": "r²SCAN+rVV10 on a slab", "program": "dft"}, "notes": ["The cut leaves half of one plane on each side, and a face that ends in a whole plane can have very different values.", "The cut breaks 5.9 In–S (2.45 to 2.68 Å) and 4.2 Zn–S (2.32 to 2.39 Å) bonds per nm², for the two new faces together.", "The slab's two sides differ, so its energy and stress are their means, and any pair of numbers is in the order of the terminations.", "The slab is bare and stoichiometric. A learned potential (PET-OMat) chose its cut."], "caution": "Some of these results are doubtful; see the notes after them.", "values": {"mean_surface_energy_J_per_m2": null, "ionisation_energy_eV": null, "electron_affinity_eV": null}, "structure": {"cell": {"a": 3.864, "c": 45.492}, "sites": [["Zn", "3a", 0, 0, 0], ["Zn", "3a", 0, 0, 0.1691], ["In", "3a", 0, 0, 0.407], ["In", "3a", 0, 0, 0.585], ["S", "3a", 0, 0, 0.0961], ["S", "3a", 0, 0, 0.2233], ["S", "3a", 0, 0, 0.3522], ["S", "3a", 0, 0, 0.4886], ["S", "3a", 0, 0, 0.951]], "relaxed_in": "r²SCAN+rVV10", "starting_structure": "a calculated one from the Materials Project", "slab": {"atoms": 108, "thickness_A": 19.9, "surface_cell": {"a": 7.73, "b": 15.33, "gamma": 90.0}}}, "ground_state": {"method": "r²SCAN+rVV10", "program": "dft", "energy_above_hull_meV_per_atom": 86, "magnetic_order": "none"}, "notes_on_the_results": {"notes": ["As cut, the slab seems to have an electric field inside, from a polar cut or from charge that passes between its sides, and it wasn't relaxed. Another termination of this face needn't have one. Such a field tilts a slab's levels, and makes its energy depend on its thickness. So its figures are unreliable, and none is given as a value.", "The remaining notes are on the crystal's structure and ground state.", "In r²SCAN+rVV10, a gap as narrow as this crystal's is often half the real one, or less."], "on_the_method": {"known_error": "None applies, since it gives no value."}}, "run_times": {"this_property": ["The learned potential PET-OMat, first guess at the structure, which DFT may not use (9 atoms): 9 s on 4 vCPUs (AMD EPYC).", "The learned potential PET-OMat, screening and relaxations of candidate slabs, 5 runs (at most 128 atoms): from 82 s (1 face) to 7.3 min (14 faces) on 16 vCPUs (AMD EPYC), summing to 15 min.", "r²SCAN+rVV10 single point, 3 runs: from 15 s (9 atoms, 192 k-points) to 19 s (9 atoms, 176 k-points) on 4 vCPUs (AMD EPYC), summing to 53 s.", "r²SCAN+rVV10 single point, 26 runs: from 13 s (9 atoms, 208 k-points) to 8.6 min (108 atoms, 28 k-points, cell with vacuum) on 16 vCPUs (AMD EPYC), summing to 50 min.", "r²SCAN+rVV10 relaxation in a fixed cell (36 atoms, 12 k-points, cell with vacuum, 16 steps): 1.8 min on 16 vCPUs (AMD EPYC).", "r²SCAN+rVV10 single point with band energies, 2 runs (9 atoms, bands at 1 k-point): 7 s (121 k-points) and 8 s (100 k-points) on 4 vCPUs (AMD EPYC).", "HSE06 single point with band energies (9 atoms, 100 k-points, bands at 1 k-point): 31 s on 16 vCPUs (Intel Xeon).", "Together these used 18 vCPU-hours.", "These runs were for 7 cuts of its faces together."]}}